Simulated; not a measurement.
{"formula": "YbNi2Ge2", "space_group": "I4/mmm", "property": "optical response and colour of a metal", "method": {"name": "r²SCAN", "program": "dft", "known_error": "In our tests on 21 metals, its reflectance near 633 nm missed the measured one by 4 percentage points in the median, but by 19 to 28 in copper, TiN and AuAl₂, and in an earlier test by 38 in VN."}, "notes": ["The spectrum is that of independent particles, without local fields or spin–orbit coupling. The free electrons' damping isn't calculated, but taken as 0.1 eV. The transitions between bands are smeared by 0.1 eV, and their lifetimes, which would smooth peaks and dips, are left out.", "A reflectance is a flat surface's at normal incidence, and the colour is that of its mirror reflection in daylight. They and ε are means over polarisations. The film is free-standing and has that mean ε, and the sunlight is AM1.5G. The sphere is far smaller than the wavelength, and a value for a range is a mean over photon energy. The dip is the lowest clear local minimum from 390 to 750 nm, and its place is only rough.", "Correlation, which makes the electrons of a narrow f band heavier, is left out, so the real plasma energies are probably lower. r²SCAN misplaces the f levels of Yb, so the transitions from or to them are unreliable.", "The lowest plasmon is taken as the first energy at which ε₁ rises through zero with an ε₂ under 2, or under 5 if that zero is sharp. The strongest peak of energy loss can lie far higher. Over 8 eV ε₁ often grazes zero, so the plasmon can be many eV wide, and another zero could have counted. Its energy hasn't been tested against measurement.", "The remaining notes are on the crystal's structure and ground state.", "r²SCAN binds trivalent Yb too weakly, by about 0.6 eV for each Yb atom beyond its usual error, and divalent YbCl₂ by 0.4, in our tests against measurement. It also puts Yb's filled 4f levels too high, which narrows the gap of a compound of divalent Yb or closes it."], "caution": "The crystal's structure or ground state is in some doubt; see the notes after the results.", "structure": {"cell": {"a": 4.012, "c": 9.882}, "sites": [["Yb", "2a", 0, 0, 0], ["Ni", "4d", 0, 0.5, 0.25], ["Ge", "4e", 0, 0, 0.3709]], "relaxed_in": "r²SCAN", "starting_structure": "a calculated one from the Materials Project"}, "values": {"unscreened_plasma_energy_of_free_electrons_eV": 4.66, "least_unscreened_plasma_energy_over_polarisations_eV": 4.49, "polarisation_of_plasmon_and_onset": "none, as they are those of the mean ε", "lowest_plasmon_eV": 16.6, "interband_onset_eV": null, "reflectance_percent": {"450 nm": 38, "550 nm": 40, "633 nm": 49, "650 nm": 52}, "permittivity_at_633_nm": {"ε1": -2.9, "ε2": 9.5}, "dip_in_reflectance": {"wavelength_nm": 490, "reflectance_percent": 35}, "interband_ε2": {"0.5 eV": 74, "0.75 eV": 53, "1 eV": 29, "1.25 eV": 16, "1.5 eV": 11, "2 eV": 9.1, "3 eV": 10, "5 eV": 7.0}, "plasmonic_quality_−ε1/ε2_at_633_nm": 0.3, "colour_CIELAB": {"L*": 70, "a*": 7, "b*": 4, "C*": 8}, "sunlight_absorbed_by_an_opaque_piece_percent": 40, "daylight_through_a_10_nm_film_percent": 45, "width_of_hyperbolic_range_eV": 0.0, "absorption_of_a_small_sphere_in_water_um2_per_um3": {"400 to 700 nm": 24, "700 to 1350 nm": 7.0}, "mean_interband_ε2_from_800_to_2500_nm": 33}, "ground_state": {"method": "r²SCAN", "program": "dft", "energy_above_hull_meV_per_atom": 0, "magnetic_order": "none"}, "notes_on_the_results": {"notes": ["The free electrons' plasma energy is 4.66 eV (4.7 across c and 4.5 along c). The mean ε₁ first rises through zero at 2.31 eV, but with an ε₂ of 8.0 that is too damped to count as a plasmon. The lowest zero that is sharp, or has little loss, is the plasmon at 16.60 eV.", "Up to 8 eV, the mean ε₂ of the transitions between bands has local peaks of 11 at 3.1 eV and 8.1 at 5.4 eV. It is already over 1 at 0.3 eV, the lowest energy that is looked at, so no onset is given. A clear window, in which it stays under 1 just above the plasmon, is looked for only where the plasmon lies under 5 eV.", "At 633 nm, depending on the polarisation, it reflects 51% across c and 45% along c, a contrast of 7 points by the unrounded values.", "Between 0.5 and 5 eV, a small sphere of it in water absorbs with its most prominent peak at 1.92 eV, where its cross-section for each volume is 26 μm² per μm³ and ε is −3.3 + 4.8i for the polarisation that absorbs most. By 5 eV that cross-section has risen further, to 45. The sphere's plasmon needs ε₁ near −3.5 and a small ε₂.", "From 6.21 eV to 7.48 eV, ε₁ is negative for one polarisation and positive for another, and that is the widest of several such stretches. But to count as hyperbolic it has to be larger in size than ε₂ in both, and no such range is 0.05 eV wide. Within that stretch it comes nearest at 6.96 eV, where ε is 1.2 + 6.1i across c and −1.7 + 8.2i along c.", "The remaining notes are on the crystal's structure and ground state.", "Spin–orbit coupling takes the ground state's density of states at the Fermi level from 0.87 to 1.34 per eV per atom. So large a change may come from a sharp peak, and is then unreliable."]}, "run_times": {"this_property": ["r²SCAN single point with independent-particle optics (5 atoms, 864 k-points, 40 empty bands): 6.2 min on 4 vCPUs (AMD EPYC)."]}}